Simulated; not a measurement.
{"formula": "AuGa2Cl8", "space_group": "C2/m", "property": "band gap", "method": {"name": "HSE06, without phonons or spin–orbit coupling, but for the values that name the coupling", "program": "dft", "known_error": "We have no test on such magnets, and in our tests on 44 magnetic insulators of 3d metals HSE06 missed the measured gap by 0.7 eV on average."}, "notes": ["Whether the gap is direct is judged in the zone of the magnetic cell, which is twice as large as the crystal's primitive cell and folds its bands.", "That is with the moments along c, and is only an estimate, since a magnet's band edges may be other states in the two methods.", "The remaining notes are on the crystal's structure and ground state.", "r²SCAN+rVV10 can choose the wrong magnetic order, or give one to a crystal that really has none."], "caution": "The crystal's structure or ground state is in some doubt; see the notes after the results.", "values": {"band_gap_eV": 1.81, "gap_type": "indirect", "least_direct_gap_eV": 1.86, "band_gap_with_spin_orbit_eV": 1.79, "sizes_of_the_largest_moments_within_atomic_spheres_μB": {"Au": 0.47, "Cl": 0.1}}, "structure": {"cell": {"a": 11.954, "b": 7.256, "c": 6.791, "beta": 91.21}, "sites": [["Au", "2a", 0, 0, 0], ["Ga", "4i", 0.2137, 0, 0.3268], ["Cl", "4i", 0.1606, 0, 0.6271], ["Cl", "4i", 0.3894, 0, 0.2916], ["Cl", "8j", 0.1239, 0.2272, 0.1585]], "relaxed_in": "r²SCAN+rVV10", "starting_structure": "a calculated one, made by putting other elements into a structure from the Materials Project or the Crystallography Open Database and relaxing it with the learned potential PET-OMat"}, "ground_state": {"method": "r²SCAN+rVV10", "program": "dft", "energy_above_hull_meV_per_atom": 14, "band_gap_eV": 0.85, "band_gap_with_spin_orbit_eV": 0.83, "magnetic_order": "antiferromagnetic"}, "notes_on_the_results": {"notes": ["The gap with spin–orbit coupling is HSE06's, less the 0.02 eV that the coupling takes from the gap in r²SCAN+rVV10 on this structure.", "The remaining notes are on the crystal's structure and ground state.", "The crystal's relaxation moved far from the starting structure."]}, "run_times": {"this_property": ["HSE06 single point with band energies (22 atoms, 18 k-points, bands at 10 k-points, spin-polarised): 81 s on 32 vCPUs (Intel Xeon)."]}}